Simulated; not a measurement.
{"material": "amorphous C₅₀N₂₅Si₂₅ at 3.194 g/cm³", "family": "covalent amorphous films", "design": {"base": "C", "second": "N", "second_percent": 25, "third": "Si", "third_percent": 25, "fourth": null, "fourth_percent": 0, "packing": 103}, "nominal_atomic_percent": {"C": 50.0, "N": 25.0, "Si": 25.0}, "method": "One cell of this glass, which learned potentials quenched from the melt and DFT then relaxed. One cell's values scatter about the glass's. Springs hindered gas molecules from forming while it was hot, and where there is Si they also hinder any O from bonding to C or H. The density is an input. So fast a quench leaves far more dangling bonds than a real film has, and the composition may really crystallise or unmix. VASP then calculated the cells in r²SCAN+rVV10 at one k-point, without spin. A cell counts as relaxed if no force is over 0.15 eV/Å. A learned potential proposes how the ions follow a strain or a field, and directions in which it slides are pinned. That can leave one cell's modulus a fifth too high. The moduli are Voigt's averages, an upper bound. Neighbours are counted within 0.4 Å of the sum of their covalent radii but not across four-membered rings, and their means are over the atoms other than hydrogen. The mean bond length averages each kind of bond's median, and leaves out bonds to hydrogen. The formation energy is from the elements' crystals and molecules, whose runs had their own cutoff and k-meshes, with no correction. The electrons' responses are plain r²SCAN's. The spectrum is of independent electrons on a finer mesh, with the empty bands raised by HSE06's shift. The index is at 633 nm, from ε∞ in a finite field, with that spectrum's dispersion. A defect's absorption can pull a cell's index below √ε∞.", "check_against_measurements": {"summary": "Against measurements on deposited films, at their measured densities, this method's mean error, and its root-mean-square error in a change, were: Young's modulus 15% high and 31% (9 cases, and 4 with no value); index 31% high and 76% (10 cases, and 7 with no value); dielectric constant κ 4% low and 23% (13 cases, and 1 with no value). Over amorphous materials of all sorts, they were 1% high and 2% for 50 bond lengths, and 1% high and 13% for 53 coordination numbers. The index did no better than predicting no change. No formation energy or thermal conductivity was compared.", "properties": {"Young's modulus": {"bar": "missed, with an error in a change of 31%, against a bar of 22% and 143% for predicting no change", "least_change_taken_as_resolved": "37%"}, "dielectric constant κ": {"bar": "missed, with an error in a change of 23%, against a bar of 15% and 40% for predicting no change", "least_change_taken_as_resolved": "27%"}, "mean bond length": {"bar": "missed, with an error in a change of 2.7% among films, against a bar of 2% and 22% for predicting no change", "least_change_taken_as_resolved": "4%"}, "mean coordination number": {"bar": "missed, with an error in a change of 13% (15% among films), against a bar of 10% and 69% for predicting no change", "least_change_taken_as_resolved": "17%"}}, "failed": {"refractive index": "an error in a change of 76%, against a bar of 3.5% and 18% for predicting no change"}}, "caution": "Some of these results are doubtful; see the notes after them.", "atoms_in_the_cell": {"C": 48, "N": 24, "Si": 24}, "density_g_per_cm3": 3.194, "youngs_modulus_gpa": 370.703, "mean_coordination": 3.5, "mean_bond_length_angstrom": 1.658, "formation_energy_ev_per_atom": -0.099, "pressure_gpa": 11.359, "bulk_modulus_gpa": 252.332, "shear_modulus_gpa": 147.673, "hse06_gap_between_levels_at_gamma_ev": 0.788, "failures": ["It gave no response to a field. The electrons didn't reach self-consistency."], "structure_from_the_learned_potential": {"cubic_cell_side_angstrom": 9.379, "positions_angstrom": {"C": [[7.641, 1.832, 6.678], [5.627, 6.979, 3.09], [6.208, 3.33, 1.912], [8.858, 3.506, 5.518], [7.936, 7.47, 0.598], [7.211, 0.44, 4.258], [0.013, 5.623, 4.676], [6.523, 3.116, 3.227], [7.701, 5.586, 2.891], [7.079, 6.278, 5.156], [8.266, 2.262, 5.516], [0.098, 5.66, 6.258], [6.78, 0.738, 1.912], [6.232, 1.102, 8.948], [3.394, 2.291, 0.232], [7.634, 2.681, 7.817], [6.641, 0.018, 5.43], [6.576, 0.009, 3.048], [8.483, 4.658, 2.148], [7.003, 2.288, 8.97], [4.85, 9.062, 0.905], [8.783, 4.378, 6.588], [6.021, 5.926, 9.314], [7.989, 2.479, 3.135], [4.573, 8.409, 9.136], [7.883, 1.741, 1.766], [4.181, 8.928, 2.19], [5.372, 8.432, 3.128], [4.189, 2.647, 1.365], [6.93, 0.61, 6.673], [8.026, 5.854, 4.236], [5.437, 8.414, 7.971], [5.961, 0.518, 0.837], [4.994, 3.953, 1.361], [6.834, 6.702, 0.944], [7.367, 6.826, 6.387], [8.104, 4.174, 0.815], [6.272, 0.184, 7.822], [8.201, 3.969, 7.778], [8.27, 1.49, 4.239], [9.136, 3.571, 2.988], [5.721, 3.511, 4.431], [7.304, 2.891, 0.911], [8.757, 6.927, 6.843], [8.266, 4.75, 8.952], [0.225, 4.084, 4.385], [5.24, 4.775, 0.058], [6.649, 6.379, 2.351]], "N": [[2.64, 2.733, 5.624], [3.441, 7.743, 8.792], [4.27, 1.137, 4.385], [2.673, 5.388, 5.338], [2.285, 1.539, 0.839], [9.227, 8.396, 3.324], [3.281, 0.608, 7.215], [1.374, 3.956, 0.847], [9.029, 1.004, 1.187], [5.102, 5.495, 6.694], [2.754, 4.677, 7.87], [2.672, 3.882, 3.072], [1.976, 7.451, 6.916], [4.796, 2.816, 7.073], [1.02, 6.321, 9.115], [0.933, 0.33, 5.726], [3.025, 6.154, 1.585], [2.214, 7.59, 3.75], [1.147, 2.268, 7.955], [1.74, 1.407, 3.252], [0.676, 9.052, 8.364], [4.146, 7.863, 5.613], [4.66, 6.069, 3.726], [1.446, 8.358, 1.259]], "Si": [[1.36, 5.619, 1.303], [2.08, 3.952, 4.643], [4.995, 9.049, 4.802], [0.559, 8.418, 6.772], [2.767, 7.785, 2.153], [8.77, 6.488, 8.697], [1.748, 7.854, 9.026], [3.477, 1.258, 2.796], [1.894, 5.734, 6.842], [3.866, 4.962, 2.464], [0.856, 1.13, 9.257], [0.538, 0.494, 4.052], [2.082, 3.455, 8.8], [4.435, 2.552, 5.342], [3.317, 6.768, 4.679], [1.931, 1.515, 6.563], [0.685, 6.853, 3.398], [9.114, 8.637, 1.608], [5.985, 6.696, 7.56], [5.647, 5.175, 5.082], [4.449, 4.366, 7.759], [1.437, 2.815, 2.185], [4.355, 1.582, 8.137], [3.518, 8.288, 7.115]]}}, "structure_relaxed_by_dft": {"cubic_cell_side_angstrom": 9.379, "positions_angstrom": {"C": [[7.645, 1.834, 6.68], [5.568, 6.975, 3.023], [6.226, 3.35, 1.932], [8.863, 3.492, 5.511], [7.946, 7.529, 0.571], [7.222, 0.425, 4.25], [0.002, 5.602, 4.66], [6.533, 3.121, 3.237], [7.641, 5.537, 2.909], [7.068, 6.281, 5.183], [8.296, 2.249, 5.511], [0.095, 5.668, 6.228], [6.778, 0.757, 1.912], [6.301, 1.085, 8.963], [3.358, 2.271, 0.239], [7.619, 2.698, 7.805], [6.663, 9.366, 5.431], [6.574, 0.017, 3.051], [8.466, 4.657, 2.172], [7.014, 2.291, 8.977], [4.843, 9.077, 0.9], [8.773, 4.387, 6.584], [6.044, 5.915, 9.353], [8.001, 2.473, 3.136], [4.573, 8.395, 9.153], [7.889, 1.754, 1.773], [4.173, 8.962, 2.191], [5.348, 8.44, 3.086], [4.16, 2.623, 1.359], [6.919, 0.623, 6.67], [7.99, 5.831, 4.252], [5.411, 8.42, 7.958], [5.967, 0.534, 0.842], [4.989, 3.907, 1.37], [6.874, 6.761, 0.959], [7.387, 6.843, 6.399], [8.113, 4.184, 0.808], [6.246, 0.213, 7.823], [8.173, 3.997, 7.761], [8.293, 1.472, 4.235], [9.145, 3.556, 2.992], [5.699, 3.519, 4.444], [7.321, 2.896, 0.923], [8.788, 6.94, 6.815], [8.232, 4.778, 8.958], [0.22, 4.079, 4.376], [5.237, 4.78, 0.088], [6.621, 6.418, 2.353]], "N": [[2.639, 2.725, 5.623], [3.447, 7.714, 8.796], [4.283, 1.14, 4.401], [2.685, 5.369, 5.324], [2.22, 1.552, 0.802], [9.219, 8.376, 3.304], [3.273, 0.61, 7.203], [1.359, 3.968, 0.845], [9.034, 1.02, 1.183], [5.092, 5.524, 6.722], [2.74, 4.669, 7.878], [2.664, 3.847, 3.05], [2.006, 7.441, 6.92], [4.787, 2.834, 7.1], [1.013, 6.324, 9.107], [0.945, 0.312, 5.714], [3.037, 6.14, 1.618], [2.222, 7.579, 3.751], [1.128, 2.269, 7.927], [1.747, 1.397, 3.249], [0.677, 9.047, 8.361], [4.144, 7.872, 5.599], [4.672, 6.061, 3.751], [1.448, 8.322, 1.262]], "Si": [[1.4, 5.618, 1.267], [2.082, 3.931, 4.629], [5.011, 9.04, 4.796], [0.586, 8.409, 6.763], [2.786, 7.787, 2.155], [8.768, 6.517, 8.673], [1.76, 7.853, 9.01], [3.491, 1.265, 2.833], [1.903, 5.724, 6.824], [3.881, 4.936, 2.498], [0.82, 1.139, 9.218], [0.549, 0.479, 4.042], [2.055, 3.444, 8.798], [4.441, 2.558, 5.362], [3.329, 6.761, 4.687], [1.919, 1.51, 6.549], [0.703, 6.847, 3.408], [9.128, 8.652, 1.595], [5.995, 6.707, 7.603], [5.637, 5.185, 5.103], [4.447, 4.384, 7.781], [1.412, 2.796, 2.166], [4.325, 1.583, 8.132], [3.576, 8.285, 7.13]]}}, "notes_on_the_results": {"known_limit": "A later test found that the cells of amorphous C₅₀N₂₅Si₂₅ at 3.194 g/cm³ (a packing of 103) have partly unmixed. On average, C is 76% of the atoms in a cell's richer half and 19% in the other, where a random mix would give about 58% and 42%. The means over the cells may therefore depend on their size, and needn't be a uniform film's. "}, "run_times": ["melt and quenches on learned NEPs in LAMMPS, and an anneal on PET-MAD-S 1.6, 6 runs (96 atoms): 2,769 to 3,360 s each on 4 vCPUs (Intel Xeon).", "r²SCAN+rVV10 relaxation in VASP, 5 runs (96 atoms): 214 to 599 s each on 16 vCPUs (AMD EPYC, Intel Xeon).", "r²SCAN response to a field in VASP (96 atoms): 1,631 s on 16 vCPUs (AMD EPYC).", "r²SCAN+rVV10 force constants in VASP (96 atoms): 420 s on 16 vCPUs (AMD EPYC).", "r²SCAN+rVV10 elastic constants in VASP, 5 runs (96 atoms): 344 to 931 s each on 16 vCPUs (AMD EPYC, Intel Xeon).", "HSE06 levels in VASP, 3 runs (96 atoms): 81 to 379 s each on 16 vCPUs (AMD EPYC, Intel Xeon).", "r²SCAN optical spectrum in VASP, 3 runs (96 atoms): 154 to 528 s each on 16 vCPUs (AMD EPYC, Intel Xeon).", "r²SCAN response to a field in VASP, with no result, 2 runs: 41 to 1,516 s each on 16 vCPUs (AMD EPYC, Intel Xeon)."]}